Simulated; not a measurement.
{"formula": "C8H12Cd2O11", "space_group": "P-1", "property": "relaxed structure and formation energy", "method": {"name": "r²SCAN+rVV10", "program": "dft", "known_error": "On molecular and organic crystals with hydrogen in our tests, none with a Hubbard U, it put 14 formation energies 0.1 eV per atom below their measured enthalpies, and made volumes 5% too small, on average. Its competing phases and elements may have used any of our builds. Put on one zero, their energies agreed within 0.13 meV per atom in nine of ten, but about one magnetic run in fifty ended in another state."}, "notes": ["The hull is built from a list of measured and predicted phases of these elements, in the same method. Most of those were relaxed by a learned potential and then loosely by DFT, which in a few left the potential's cell as it was.", "The formation energy leaves out zero-point energy, which matters with so much hydrogen.", "An organic compound can lie far above the hull and still keep, since its bonds change only over high barriers.", "The groups are judged by their atoms' distances, and leave out bonds to metals.", "A label such as Cd1 counts that element's sites, in the structure's order.", "The formation energy is relative to hcp Cd, H₂ molecules, graphite and O₂ molecules.", "Our list of phases has no other structure of this formula, so none was compared.", "The gap in r²SCAN+rVV10 is typically 20 to 30% too narrow, by our tests."], "structure": {"cell": {"a": 7.433, "b": 7.862, "c": 11.613, "alpha": 72.68, "beta": 86.64, "gamma": 66.64}, "sites": [["Cd", "2i", 0.0111, 0.3211, 0.2672], ["Cd", "2i", 0.39, 0.8555, 0.7409], ["H", "2i", 0.0209, 0.1361, 0.6412], ["H", "2i", 0.0821, 0.1252, 0.9033], ["H", "2i", 0.1268, 0.2803, 0.6142], ["H", "2i", 0.2217, 0.3459, 0.9348], ["H", "2i", 0.234, 0.8522, 0.1663], ["H", "2i", 0.3401, 0.8088, 0.0312], ["H", "2i", 0.3661, 0.4394, 0.8662], ["H", "2i", 0.3474, 0.5734, 0.395], ["H", "2i", 0.3935, 0.0654, 0.1037], ["H", "2i", 0.4113, 0.13, 0.8619], ["H", "2i", 0.4308, 0.2576, 0.6536], ["H", "2i", 0.431, 0.2335, 0.5086], ["C", "2i", 0.0102, 0.8053, 0.9329], ["C", "2i", 0.0252, 0.8911, 0.0308], ["C", "2i", 0.2308, 0.7889, 0.0944], ["C", "2i", 0.2575, 0.634, 0.5602], ["C", "2i", 0.2806, 0.5756, 0.1567], ["C", "2i", 0.3127, 0.959, 0.3777], ["C", "2i", 0.4117, 0.5957, 0.4689], ["C", "2i", 0.4776, 0.7627, 0.4226], ["O", "2i", 0.1338, 0.2398, 0.0747], ["O", "2i", 0.1281, 0.566, 0.5691], ["O", "2i", 0.146, 0.5341, 0.2099], ["O", "2i", 0.1398, 0.7855, 0.8573], ["O", "2i", 0.1426, 0.9749, 0.3557], ["O", "2i", 0.1404, 0.1498, 0.6592], ["O", "2i", 0.2762, 0.3794, 0.8562], ["O", "2i", 0.2663, 0.7296, 0.6286], ["O", "2i", 0.3492, 0.1102, 0.3584], ["O", "2i", 0.4553, 0.4575, 0.1526], ["O", "2i", 0.4671, 0.99, 0.8709]], "relaxed_in": "r²SCAN+rVV10", "before_relaxation": {"source": "a measured one from the Crystallography Open Database", "space_group": "P-1", "cell": {"a": 7.499, "b": 7.928, "c": 11.982, "alpha": 72.89, "beta": 85.75, "gamma": 65.67}, "sites": [["Cd", "2i", 0.0125, 0.3154, 0.265], ["Cd", "2i", 0.3942, 0.8536, 0.7434], ["H", "2i", 0.045, 0.136, 0.636], ["H", "2i", 0.0763, 0.1222, 0.9175], ["H", "2i", 0.128, 0.259, 0.625], ["H", "2i", 0.221, 0.361, 0.926], ["H", "2i", 0.2313, 0.8442, 0.1482], ["H", "2i", 0.3234, 0.7881, 0.0357], ["H", "2i", 0.347, 0.435, 0.865], ["H", "2i", 0.3486, 0.5846, 0.4087], ["H", "2i", 0.416, 0.058, 0.111], ["H", "2i", 0.416, 0.104, 0.869], ["H", "2i", 0.4344, 0.2675, 0.6368], ["H", "2i", 0.4498, 0.2348, 0.5132], ["C", "2i", 0.0128, 0.8115, 0.929], ["C", "2i", 0.0234, 0.8911, 0.0272], ["C", "2i", 0.2242, 0.7813, 0.0914], ["C", "2i", 0.2638, 0.6374, 0.5672], ["C", "2i", 0.27, 0.5714, 0.1537], ["C", "2i", 0.313, 0.9565, 0.3775], ["C", "2i", 0.411, 0.5976, 0.4729], ["C", "2i", 0.4772, 0.7608, 0.425], ["O", "2i", 0.1282, 0.2352, 0.0789], ["O", "2i", 0.1298, 0.5789, 0.5774], ["O", "2i", 0.1349, 0.5338, 0.2029], ["O", "2i", 0.1391, 0.7957, 0.854], ["O", "2i", 0.1434, 0.9762, 0.359], ["O", "2i", 0.1465, 0.1422, 0.6565], ["O", "2i", 0.2754, 0.3838, 0.8618], ["O", "2i", 0.2826, 0.7222, 0.6353], ["O", "2i", 0.3505, 0.1055, 0.3533], ["O", "2i", 0.4426, 0.4521, 0.1524], ["O", "2i", 0.466, 0.9895, 0.8691]]}}, "values": {"formation_energy_eV_per_atom": -0.888, "energy_above_hull_meV_per_atom": 87, "cohesive_energy_eV_per_atom": 4.64, "band_gap_eV": 4.89, "gap_is_direct": true, "least_direct_gap_eV": 4.89, "density_g_per_cm3": 2.85, "volume_Å3_per_atom": 8.99, "magnetic_order": "none", "covalent_groups_of_non_metals_per_formula_unit": {"H2O": 3, "C8H6O8": 1}, "dimensions_of_bonding": 3, "is_polar": false, "nearest_neighbours_Å": {"H–O": 0.97, "H–C": 1.09, "C–O": 1.25, "Cd–O": 2.2}, "neighbours": {"Cd1": "8 O at 2.20 to 2.55 Å", "Cd2": "6 O at 2.24 to 2.38 Å [CdO₆ octahedron, angles 76 to 104°]", "H1": "1 O at 0.98 Å, facing 1 O at 1.75 Å (O–H···O 159°)", "H2, H5, H6, H8, H11 and H12": "1 C at 1.09 to 1.10 Å", "H3": "1 O at 0.97 Å, facing 1 O at 2.15 Å (O–H···O 162°)", "H4, H7, H9 and H10": "1 O at 0.98 to 0.99 Å, facing 1 O at 1.78 to 1.85 Å (O–H···O 159 to 171°)", "C1, C4, C5 and C6": "2 O at 1.25 to 1.28 Å (120 to 126° apart) and 1 C at 1.50 to 1.52 Å", "C2 and C7": "1 H at 1.09 to 1.10 Å and 3 C at 1.51 to 1.55 Å", "C3 and C8": "2 H at 1.09 to 1.10 Å (106 to 109° apart) and 2 C at 1.50 to 1.53 Å (C–C–C 112 to 114°)", "O1, O2 and O5": "1 C at 1.25 to 1.27 Å and 1 Cd at 2.35 to 2.53 Å (C–O–Cd 90 to 95°)", "O3 and O10": "1 C at 1.25 to 1.27 Å and 1 Cd at 2.20 to 2.24 Å (C–O–Cd 130 to 147°)", "O4, O8 and O9": "1 C at 1.26 to 1.28 Å and 2 Cd at 2.26 to 2.48 Å", "O6 and O11": "2 H at 0.97 to 0.98 Å (108 to 109° apart) and 1 Cd at 2.28 to 2.29 Å", "O7": "2 H at 0.98 and 0.99 Å (107° apart) and 1 Cd at 2.55 Å"}, "shortest_distances_of_other_pairs_Å": {"Cd–C": 2.74, "Cd–Cd": 3.77}, "lowest_mixture_of_other_formulas": [{"formula": "H2O", "space_group": "R-3", "share_of_atoms": 0.5, "formation_energy_eV_per_atom": -1.067, "structure_is_from": "the Materials Project"}, {"formula": "CdCO3", "space_group": "R-3c", "share_of_atoms": 0.227, "formation_energy_eV_per_atom": -1.547, "structure_is_from": "the Materials Project"}, {"formula": "C", "share_of_atoms": 0.197}, {"formula": "Cd(OH)2", "space_group": "Cm", "share_of_atoms": 0.076, "formation_energy_eV_per_atom": -1.19, "structure_is_from": "the Materials Project"}], "energy_above_that_mixture_meV_per_atom": 87}, "measured": ["Measured at an unlisted temperature: a = 7.499 Å, b = 7.928 Å, c = 11.982 Å, α = 72.89°, β = 85.75° and γ = 65.67° (Ma and Yan, Acta Crystallographica E, 2009; COD 2224141). The relaxed volume is 4.2% smaller. In the measured cell, the relaxed fractional coordinates put every atom but H within 0.17 Å of its measured place, and every H within 0.25 Å. A measured place of H is often rough, above all where it was found with X-rays, which hardly see H and put it too near the atom that it is bonded to."], "notes_on_the_results": {"notes": ["DFT reaches this structure both by itself and after a learned potential has taken the relaxation's first steps. No distortion of lower symmetry was looked for, except any that an order of spins or orbitals brings, so the crystal may be unstable against one.", "Through its 8 O, Cd1 shares an edge with 1 Cd, and a corner with 1 Cd. Through its 6 O, Cd2 shares an edge with 1 Cd, and a corner with 1 Cd (Cd–O–Cd 120°). That count leaves out C.", "No moments survive from a start with parallel spins.", "The band gap is direct, at a point near k = (0, 0, 0.22). The valence bands are as high at the zone-boundary point k = (0, 0, 0.5), to within 0.01 eV. Here k is in the reciprocal axes of the conventional cell."]}, "run_times": {"relaxation_and_ground_state": ["The learned potential PET-MAD, first guess at the structure, which DFT may not use (66 atoms): 39 s on 4 vCPUs (AMD EPYC).", "r²SCAN+rVV10 single point, 2 runs (66 atoms, 18 k-points, spin-polarised): 20 to 21 s each on 16 vCPUs (AMD EPYC).", "r²SCAN+rVV10 relaxation, 4 runs (66 atoms): from 25 s (12 k-points, 11 steps) to 31 s (75 k-points, 2 steps) on 16 vCPUs (AMD EPYC), summing to 1.9 min.", "r²SCAN+rVV10 single point with band energies, 2 runs (66 atoms, 18 k-points): 18 s (bands at 25 k-points) and 58 s (bands at 95 k-points) on 16 vCPUs (AMD EPYC).", "Together these used 65 vCPU-minutes."]}}